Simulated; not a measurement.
{"formula": "Sr2Pb3", "space_group": "P4/mbm", "property": "plasma frequency and Fermi velocity", "method": {"name": "r²SCAN", "program": "The DFT code and BoltzTraP2 26.3.1", "known_error": "In our tests on 28 metals, its plasma frequencies missed the measured ones by 13% in the median and were mostly too high, most of all in the magnets Fe and FeSn, at 1.7 and 2.6 times the measured."}, "notes": ["BoltzTraP2 interpolated the bands from 399 irreducible k-points. The sums over the Fermi surface are at 300 K, without spin–orbit coupling. The plasma frequency is Drude's, unscreened. All electrons are taken to have one mean free path λ, which isn't calculated. Correlations that make electrons heavier are left out."], "structure": {"cell": {"a": 8.368, "c": 4.987}, "sites": [["Sr", "4g", 0.1731, 0.6731, 0], ["Pb", "2b", 0, 0, 0.5], ["Pb", "4h", 0.3715, 0.8715, 0.5]], "relaxed_in": "r²SCAN", "starting_structure": "a measured one from the Crystallography Open Database"}, "values": {"plasma_frequency_eV": 3.9, "rms_fermi_velocity_1e5_m_per_s": 6.39, "resistivity_times_mean_free_path_1e-16_ohm_m2": 22.1, "lowest_plasma_frequency_eV": 3.58, "highest_plasma_frequency_eV": 4.05, "resistivity_times_mean_free_path_along_best_axis_1e-16_ohm_m2": 21.6, "resistivity_times_mean_free_path_along_worst_axis_1e-16_ohm_m2": 23.1}, "ground_state": {"method": "r²SCAN", "program": "dft", "energy_above_hull_meV_per_atom": 11, "magnetic_order": "none"}, "notes_on_the_results": {"notes": ["The plasma frequency is 4.05 eV in the ab plane and 3.58 along c, with a root mean square of 3.90. On their own k-mesh, these sums have 0.50 states per eV and atom at the Fermi level.", "The resistivity times λ is 21.6 × 10⁻¹⁶ Ω m² in the ab plane and 23.1 along c, with a harmonic mean of 22.1."]}, "run_times": {"this_property": ["r²SCAN single point with band energies (10 atoms, 128 k-points, bands at 36 k-points): 20 s on 4 vCPUs (AMD EPYC).", "r²SCAN single point with band energies, 6 runs (10 atoms, 128 k-points): from 13 s (bands at 74 k-points) to 24 s (bands at 320 k-points) on 16 vCPUs (AMD EPYC), summing to 1.8 min.", "BoltzTraP2, band interpolation and Boltzmann transport, 4 runs (10 atoms, 7 bands): from 6 s (36 irreducible k-points) to 6 s (399 irreducible k-points) on 4 vCPUs (AMD EPYC), summing to 24 s.", "Together these used 32 vCPU-minutes."]}}